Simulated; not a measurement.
{"fragment": "Ru(CH3NC(CH2)NCH3)(Me-amd)(CO)2", "formula": "RuC10H17N4O2", "abbreviations": {"Me-amd": "N,N'-dimethylacetamidinate, C4H9N2"}, "face": "Ru(10-11)", "about": "Part of a network of reactions for the thermal atomic layer deposition of Ru on itself. The slab was cut from the crystal at rev-vdW-DF2's lattice (a = 2.711, c = 4.276 Å), and is 6.5 Å thick, with its lowest 50% of atoms held. In rev-vdW-DF2 its surface energy is 10% above that of the lowest face that was tried, (0001). In rev-vdW-DF2's tests of this slab with Cl, CO and an adatom, a finer k-mesh than the energies' moved an energy of adsorption by up to 0.02 eV (1.0%), a wider cell (where the site was the same) by 0.008 eV (0.4%), and more held layers by 0.09 eV (4.8%), where the percentages are of those energies' mean size.", "method": "Plane-wave PAW DFT. rev-vdW-DF2 made the structures and vibrations, from starts that learned potentials proposed, and r²SCAN+rVV10, optB88-vdW and RPBE are single points on those structures. optB88-vdW is close kin to rev-vdW-DF2, so their agreement shows little, and RPBE has no dispersion, so it binds large fragments too weakly. A star marks what is adsorbed. Each fragment is alone in its cell on a clean face, where a film that grows is crowded and rough. Energies are electronic, with no zero-point energy unless they say so. The slab is Ru96, with its lowest 48 atoms held, in a cell of 1.59 nm² by 25 Å, with a dipole correction. Its k-mesh is 2×2 shifted for structures and 2×2 shifted for energies, which are extrapolated from a Gaussian smearing of 0.2 eV. Each energy had a search for lower electronic states. rev-vdW-DF2's also tested for a magnet, and the other methods have spin only where it found one. Free molecules and solids were relaxed in rev-vdW-DF2 too, in cells and meshes of their own, and each method has one cutoff for them and the slab. Atoms count as bonded within 1.22 times the sum of their covalent radii plus 0.1 Å, and hollows of different stacking aren't told apart. Wavenumbers are with the slab held still, so by the reduced mass the stretch of a bond to one of its atoms is too low, by up to about half where that atom is much the lighter.", "search": "The learned potential PET-MAD relaxed 112 starts, which were made by docking it at random sites. It then tried 96 changes to the lowest. Another learned potential relaxed 144 more starts. DFT relaxed 4 of the proposed structures.", "known_errors": ["Against 9 binding energies of H, O and small molecules on Ru, Rh and Ir, derived from measurements, the mean absolute error was 0.33 eV (29% of the mean size) in rev-vdW-DF2, 0.49 (43%) in r²SCAN+rVV10, 0.33 (29%) in optB88-vdW and 0.29 (25%) in RPBE. In rev-vdW-DF2, all of them were too strong. RPBE's error is mostly that of NH₃ and two alkanes, which it binds too weakly or not at all. In rev-vdW-DF2, 7 differences between them of over 0.2 eV (0.61 on average) were 25% off, and 100% had the right sign. So rev-vdW-DF2 missed our pass mark (0.2 eV and 25%, with differences under 50% off and 85% right in sign). Trends between faces are barely tested. No measured case had a halogen, a precursor or a large ligand, or was on Mo or a compound.", "In all 26 whole reactions that were checked against tabulated enthalpies (of metal halides, carbonyls and RuO₄), all four methods put the way from the gaseous precursor to the film too far uphill, by a mean 1.6 to 1.9 eV a molecule (47% to 57% of the mean size). Their spread doesn't show this error, and how it's shared among the steps is unknown.", "A random 75 early fragments were searched again, about three times as hard and from another seed. In rev-vdW-DF2 that found a state over 0.1 eV lower (3% of a mean formation energy) in 6 of them, by at most 0.8 eV. The larger ones among them had had about 50 to 65 starts on PET-MAD, where later ones have 112."], "first_starts_that_became_something_else_on_PET-MAD": {"Ru(CH3NC(CH2)NCH3)(Me-amd)(CO)* + CO*": 18, "Ru(CH3NC(CH3)N(CH3)CO)(CH3NC(CH2)NCH3)(CO)*": 2, "Ru(CH3NC(CH2)N(CH3)CO)(Me-amd)(CO)*": 2, "Ru(CH3NC(NCH3)CH2CO)(Me-amd)(CO)*": 1, "others": 8}, "formation_energy_eV": {"reaction": "Ru(solid) + 10 CH4(g) + 4 NH3(g) + 2 H2O(g) → Ru(CH3NC(CH2)NCH3)(Me-amd)(CO)2* + 19.5 H2(g)", "rev-vdW-DF2": 7.91, "r²SCAN+rVV10": 8.83, "optB88-vdW": 7.76, "RPBE": 14.37, "range": "6.61 eV, 68% of their mean size (1.07 eV without RPBE)", "signs": "agree"}, "in_rev-vdW-DF2": {"bonded": "Ru to 4 Ru; C to 1 Ru (×3); N to 2 Ru (×2); N to 1 Ru (×2); C to 2 Ru", "bonds_to_the_slab_Å": {"Ru1–Ru(s)": [2.78, 2.81, 2.89, 2.96], "C2–Ru(s)": [2.18], "C5–Ru(s)": [2.24], "N6–Ru(s)": [2.08, 2.17], "N11–Ru(s)": [2.1], "N20–Ru(s)": [2.09, 2.22], "C21–Ru(s)": [2.21], "N26–Ru(s)": [2.09], "C31–Ru(s)": [2.0, 2.5]}, "own_bonds_Å": {"C2–C5": 1.44, "C5–N6": 1.44, "N6–C7": 1.48, "Ru1–N11": 2.11, "C5–N11": 1.42, "N11–C12": 1.47, "C16–N20": 1.48, "N20–C21": 1.44, "C21–C22": 1.51, "Ru1–N26": 2.07, "C21–N26": 1.4, "N26–C27": 1.47, "Ru1–C31": 1.96, "C31–O32": 1.25, "Ru1–C33": 1.86, "C33–O34": 1.17}, "bader_charge_e": -1.48, "bader_charges_e": {"Ru1": 0.75, "C2": -0.14, "C5": 0.55, "N6": -0.97, "C7": 0.3, "N11": -0.98, "C12": 0.3, "C16": 0.3, "N20": -0.96, "C21": 0.59, "C22": 0.0, "N26": -1.0, "C27": 0.31, "C31": 0.48, "O32": -1.11, "C33": 0.84, "O34": -1.12}, "work_function_eV": {"clean": 5.2, "with_it": 4.29}, "d_band_centre_of_the_bonded_atoms_when_clean_eV": -1.38, "largest_move_of_a_slab_atom_Å": 0.28, "wavenumbers_cm-1": "49 52 67 92 106 119 125 137 155 161 184 192 206 216 224 232 241 252 270 279 300 308 317 321 344 350 358 376 388 411 415 430 434 450 477 484 487 511 542 550 566 595 609 639 696 739 784 876 901 909 989 990 1000 1030 1051 1070 1071 1072 1078 1082 1106 1119 1125 1191 1204 1258 1261 1342 1356 1373 1378 1381 1391 1399 1400 1406 1412 1415 1420 1426 1435 1441 1451 1454 1909 2587 2867 2895 2900 2914 2924 2951 2977 2982 2990 2994 3025 3032 3051 3059 3070 3104", "poses_and_their_eV_above_it_on_the_structures_mesh": [["Ru to 4 Ru; C to 1 Ru (×3); N to 2 Ru (×2); N to 1 Ru (×2); C to 2 Ru", 0.0], ["Ru to 4 Ru; C to 1 Ru (×3); N to 1 Ru (×3); N to 2 Ru", 0.02], ["Ru to 2 Ru; C to 1 Ru (×2); C to 2 Ru; N to 1 Ru (×3); N to 2 Ru; O to 1 Ru", 0.15], ["Ru to 4 Ru; C to 1 Ru (×2); C to 2 Ru; N to 1 Ru (×4)", 0.3]], "structure_Å": "Ru1 0.00 0.00 2.03; C2 3.46 2.73 1.98; H3 3.44 3.79 2.25; H4 4.24 2.17 2.48; C5 2.19 2.11 1.70; N6 1.01 2.93 1.62; C7 0.69 3.55 2.93; H8 0.32 2.78 3.63; H9 -0.06 4.33 2.79; H10 1.59 4.01 3.35; N11 1.97 0.72 1.85; C12 3.04 0.00 2.56; H13 3.15 0.41 3.58; H14 2.81 -1.07 2.62; H15 4.06 0.12 2.09; C16 -2.47 3.26 2.64; H17 -2.03 2.98 3.62; H18 -2.01 4.19 2.28; H19 -3.54 3.47 2.78; N20 -2.25 2.20 1.65; C21 -2.87 0.94 1.97; C22 -4.19 1.00 2.71; H23 -4.01 1.13 3.79; H24 -4.78 0.09 2.57; H25 -4.79 1.84 2.35; N26 -2.06 -0.19 2.18; C27 -2.62 -1.33 2.93; H28 -2.69 -1.08 4.00; H29 -1.95 -2.19 2.80; H30 -3.62 -1.61 2.55; C31 0.54 -1.82 1.58; O32 1.24 -2.76 2.05; C33 0.21 -0.10 3.88; O34 0.37 -0.18 5.04; Ru(s) 1.60 0.42 -0.20; Ru(s) -0.18 -1.72 -0.29; Ru(s) -0.50 2.13 0.28; Ru(s) -2.24 -0.07 0.10; Ru(s) 3.33 2.53 -0.19; Ru(s) 1.28 4.26 0.05; Ru(s) -3.02 2.49 -0.27; Ru(s) 2.46 -2.14 0.01"}, "run_times": ["a search for a fragment's poses with the learned potential PET-MAD (130 atoms): 1,754 s on 16 vCPUs (Intel Xeon).", "relaxations with a learned potential, and not DFT (130 atoms): 37 s on one shared H100.", "rev-vdW-DF2 relaxation of a slab, 5 runs (96 to 130 atoms): 107 to 1,689 s each on 16 vCPUs (AMD EPYC, Intel Xeon).", "rev-vdW-DF2 single point on a slab, with a search for lower electronic states, 4 runs (96 to 130 atoms): 45 to 1,594 s each on 16 vCPUs (AMD EPYC, Intel Xeon).", "r²SCAN+rVV10 single point on a slab, with a search for lower electronic states, 2 runs (96 to 130 atoms): 302 to 422 s each on 16 vCPUs (AMD EPYC, Intel Xeon).", "optB88-vdW single point on a slab, with a search for lower electronic states, 2 runs (96 to 130 atoms): 58 to 405 s each on 16 vCPUs (AMD EPYC, Intel Xeon).", "RPBE single point on a slab, with a search for lower electronic states, 2 runs (96 to 130 atoms): 39 to 48 s each on 16 vCPUs (AMD EPYC).", "rev-vdW-DF2 force constants of an adsorbate by finite differences in the DFT code, 6 runs (130 atoms): 1,081 to 5,782 s each on 16 vCPUs (AMD EPYC, Intel Xeon)."]}